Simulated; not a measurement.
{"subject": "Segregation of Ni in place of Al to the (101)[010] symmetric tilt boundary of CuAl2 (θ phase)", "series": ["Guests in place of Al at the (101)[010] symmetric tilt boundary of CuAl2 (θ phase), in which the guest changes", "Ni in place of Al at the grain boundaries of CuAl2 (θ phase), in which the boundary changes"], "method": "Plane-wave PAW r²SCAN, at a cutoff of 480 eV, with no spin–orbit coupling, zero-point energy or entropy. The periodic cell has 168 sites and one guest for every 0.92 nm² of the boundary, 9.8 Å from its images. Its size is fixed, and its second boundary, whose atoms are held, is 13.3 Å away. The learned potential PET-MAD proposed forms at the boundary from 42 starts. r²SCAN relaxed 6 of those forms, mostly the likeliest to be lowest. The perfect crystal, in a cell of 96 sites, was searched likewise. Throughout, the perfect crystal included, the guest replaces one Al atom. It may prefer another sort of site, which isn't compared here. A guest beside a vacancy wasn't tried, and a large one may lie lower there. Relaxations ran to 0.015 eV/Å, looser than the program's default, on 4 k-points with a Gaussian smearing of 0.25 eV. Each energy is a single point on 23 k-points, at a smearing of 0.15 eV, with a search for lower electronic states, extrapolated to no smearing. In those the program solves a few k-points and interpolates to the rest, which isn't its default, and the search's trials take a coarser mesh. The other cells' meshes are about as dense. The other methods are such single points on r²SCAN's lowest structures, scaled to their own volume of CuAl2: PBEsol (360 eV, lengths × 1.0011) and RPBE (360 eV, lengths × 1.0199). Neighbours are an element's atoms up to 1.25 times as far as its nearest. A segregation energy is a form's energy less that of the guest's lowest form in the perfect crystal, so a negative one means that the boundary binds it. Whether the guest would dissolve or precipitate isn't tested.", "known_errors": "In our tests on 6 cases in conducting compounds, twice the area moved the lowest segregation energy by 0.03 eV on average (3% of the mean size, and at most 0.05 eV), and the change in the work of separation by 0.02 eV on average (2% of the mean size, and at most 0.03 eV). Harder searches on other potentials found a form over 0.05 eV lower, in the bulk or at the boundary, in 1 of 20 random cases, and on the faces in 1 of 20. The wider cells were of NiAl, RuAl and TiN, the searches were in those, ZrN and TaN, and neither had a silicide or an antisite.", "lab_check": "Too few measurements could be compared to pass or fail our segregation energies in conducting compounds. Against the only one, a loosely measured free energy in NiAl, r²SCAN bound the guest too strongly, by 438% of the measured size.", "clean_boundary": {"method": "r²SCAN", "crystal": "θ phase", "disorientation_deg": 77.37, "energy_J_m2": 0.232, "excess_volume_A": 0.16, "work_of_separation_J_m2": 2.21, "roomiest_hole_radius_A": 1.97, "roomiest_hole_radius_in_the_bulk_A": 1.85, "repeat_in_coincidence_cells": 1, "found_by": "A search of 2,770 trials on interatomic potentials, ranked by the learned PET-MAD, varied the grains' slide, the boundary's number of atoms and its repeat, at the crystal's composition. r²SCAN relaxed the lowest candidates, and this is the lowest of those that ended soundly, or the simplest that ties with it. Another form lies within 3% of its energy."}, "in_the_perfect_crystal": [{"form": "in place of Al", "r²SCAN": {"site_without_the_guest": {"neighbours": "4 Cu at a mean 2.56 Å and 11 Al at a mean 3.04 Å", "Voronoi_volume_A3": 15.6}, "guest_to_neighbours_A": {"Al": [2.5, 2.65, 2.66, 3.01, 3.02, 3.02, 3.02], "Cu": [2.59, 2.59, 2.6, 2.6]}, "guest_Voronoi_volume_A3": 14.6, "largest_move_of_the_host_A": 0.21, "guest_Bader_charge_e": -0.67}}], "at_the_boundary": [{"form": "in place of Al, on the plane (the tightest site)", "such_places_per_nm2": 4.34, "r²SCAN": {"site_without_the_guest": {"neighbours": "4 Cu at a mean 2.48 Å and 9 Al at a mean 2.94 Å", "Voronoi_volume_A3": 14.5}, "guest_off_that_site_A": 0.98, "guest_to_neighbours_A": {"Al": [2.37, 2.38, 2.38, 2.47, 2.47], "Cu": [2.51, 2.52, 2.58, 2.58]}, "guest_Voronoi_volume_A3": 12.8, "largest_move_of_the_host_A": 0.28, "guest_Bader_charge_e": -2.05, "segregation_energy_eV": -0.85}}, {"form": "in place of Al, 1.9 Å from the plane", "such_places_per_nm2": 8.67, "r²SCAN": {"site_without_the_guest": {"neighbours": "4 Cu at a mean 2.58 Å and 11 Al at a mean 3.07 Å", "Voronoi_volume_A3": 16.3}, "guest_off_that_site_A": 0.91, "guest_to_neighbours_A": {"Al": [2.43, 2.46, 2.51, 2.52, 2.62, 2.67], "Cu": [2.48, 2.48, 2.55, 2.55]}, "guest_Voronoi_volume_A3": 13.0, "largest_move_of_the_host_A": 1.12, "guest_Bader_charge_e": -1.61, "segregation_energy_eV": -0.35}}, {"form": "in place of Al, 2.4 Å from the plane", "such_places_per_nm2": 8.67, "r²SCAN": {"site_without_the_guest": {"neighbours": "4 Cu at a mean 2.59 Å and 9 Al at a mean 2.98 Å", "Voronoi_volume_A3": 15.8}, "guest_to_neighbours_A": {"Al": [2.48, 2.52, 2.6, 2.88, 2.89, 3.07], "Cu": [2.53, 2.56, 2.69, 2.75]}, "guest_Voronoi_volume_A3": 14.7, "largest_move_of_the_host_A": 0.23, "guest_Bader_charge_e": -0.81, "segregation_energy_eV": -0.21}}, {"form": "in place of Al, 1.1 Å from the plane (the roomiest site)", "such_places_per_nm2": 4.34, "r²SCAN": {"site_without_the_guest": {"neighbours": "4 Cu at a mean 2.61 Å and 13 Al at a mean 3.23 Å", "Voronoi_volume_A3": 17.3}, "guest_off_that_site_A": 1.2, "guest_to_neighbours_A": {"Al": [2.45, 2.45, 2.48, 2.58, 2.61, 2.62, 2.78], "Cu": [2.5, 2.75, 2.81]}, "guest_Voronoi_volume_A3": 14.4, "largest_move_of_the_host_A": 0.89, "guest_Bader_charge_e": -1.88, "segregation_energy_eV": -0.14}}, {"form": "in place of Al, 3.5 Å from the plane", "such_places_per_nm2": 8.67, "r²SCAN": {"site_without_the_guest": {"neighbours": "4 Cu at a mean 2.54 Å and 10 Al at a mean 3.04 Å", "Voronoi_volume_A3": 15.7}, "guest_to_neighbours_A": {"Al": [2.47, 2.59, 2.61, 3.01, 3.04, 3.04, 3.05, 3.07], "Cu": [2.54, 2.56, 2.57, 2.58]}, "guest_Voronoi_volume_A3": 14.5, "largest_move_of_the_host_A": 0.25, "guest_Bader_charge_e": -0.77, "segregation_energy_eV": -0.12}}], "lowest_form": {"segregation_energy_eV": {"r²SCAN": -0.85, "PBEsol": -0.87, "RPBE": -0.83}, "agreement": "The methods agree on the sign. In r²SCAN, PBEsol and RPBE the boundary binds the guest. They span 0.04 eV, or 5% of the largest."}, "cohesion": {"method": "The cell is parted at the weakest cut that was found for the clean boundary (others may be as weak) by 13 Å of vacuum, with a dipole correction, and relaxed. The change in the work of separation is the guest's energy on the faces less that in its lowest form at the boundary (Rice and Wang's measure), so a positive one strengthens it and a negative one embrittles it. This is ideal brittle parting, with no plasticity, and it matters only as far as the guest gathers there. r²SCAN relaxed 5 of the potential's forms on the faces.", "lab_check": "Too few measurements could be compared to pass or fail our changes to cohesion in conducting compounds. r²SCAN had the right sign for 0 of 2 guests that mechanical tests find to strengthen NiAl's boundaries, or for 2 of 2 with the guest left where the cut finds it. No other compound was checked.", "with_the_guest_in_its_lowest_form_on_or_just_under_either_face": {"form": "in place of Al, 2.9 Å beneath the outermost plane of a face that ends in Al and Cu", "r²SCAN": {"site_without_the_guest": {"neighbours": "4 Cu at a mean 2.54 Å and 11 Al at a mean 3.03 Å", "Voronoi_volume_A3": 15.4}, "guest_off_that_site_A": 0.45, "guest_to_neighbours_A": {"Al": [2.44, 2.53, 2.65, 2.68, 2.73, 3.05], "Cu": [2.51, 2.57, 2.73, 2.86]}, "guest_Voronoi_volume_A3": 14.3, "largest_move_of_the_host_A": 0.57, "guest_Bader_charge_e": -0.98, "change_in_work_function_eV": -0.01, "segregation_energy_eV": -0.15}, "change_in_work_of_separation_eV_per_guest": {"r²SCAN": 0.7, "PBEsol": 0.7, "RPBE": 0.56}, "at_this_coverage": {"r²SCAN": {"J_m2": 0.12, "percent_of_the_clean_work": 5.5}}, "agreement": "The methods agree on the sign. In r²SCAN, PBEsol and RPBE it raises the work of separation of the boundary. They span 0.14 eV, or 20% of the largest.", "on_another_form": "In RPBE the change is that of another of r²SCAN's forms there, which lies lower in that method."}, "with_the_guest_left_where_that_cut_finds_it": {"form": "in the outermost plane of a face that ends in Al and Cu, with one Al site left empty on the other face", "r²SCAN": {"site_without_the_guest": {"neighbours": "3 Cu at a mean 2.50 Å and 6 Al at a mean 3.11 Å"}, "guest_to_neighbours_A": {"Al": [2.25, 2.38, 2.48, 2.49, 2.56], "Cu": [2.66, 2.73]}, "largest_move_of_the_host_A": 0.32, "guest_Bader_charge_e": -1.83, "change_in_work_function_eV": 0.01, "segregation_energy_eV": -0.04}, "change_in_work_of_separation_eV_per_guest": {"r²SCAN": 0.81, "PBEsol": 0.83, "RPBE": 0.56}, "at_this_coverage": {"r²SCAN": {"J_m2": 0.14, "percent_of_the_clean_work": 6.4}}, "agreement": "The methods agree on the sign. In r²SCAN, PBEsol and RPBE it raises the work of this parting, which isn't the easiest. They span 0.27 eV, or 33% of the largest."}}, "structure": {"about": "The lowest form at the boundary, relaxed in r²SCAN, in Å, from the guest outwards. The boundary is normal to z.", "cell": [[9.002, -3.842, 0.0], [6.001, 7.685, 0.0], [0.0, 0.0, 26.559]], "atoms": "Ni 0.00 0.00 0.00; Al -2.37 0.17 0.01; Al -0.30 1.75 -1.58; Al -0.30 1.75 1.59; Al -0.26 -1.26 -2.11; Al -0.26 -1.25 2.11; Cu -1.36 -2.11 0.00; Cu 1.72 1.84 0.00; Cu 1.79 0.23 -1.84; Cu 1.79 0.23 1.85; Al 3.64 0.19 0.01; Al 0.65 -3.61 0.01; Al 2.63 -2.17 -1.50; Al 2.64 -2.18 1.51; Al -2.39 3.30 0.00; Al 0.64 4.08 0.01; Al -2.18 0.15 -3.51; Al -2.17 0.14 3.51; Cu -1.23 -3.59 -1.96; Cu -1.24 -3.59 1.97; Al -3.36 -2.18 -1.59; Al -3.36 -2.19 1.60; Cu 1.74 -1.28 -3.74; Cu 1.74 -1.28 3.75; Al 0.80 1.04 -4.14; Al 0.79 1.04 4.14; Al 2.65 2.54 -2.36; Al 2.65 2.54 2.36; Cu -4.21 0.22 -1.96; Cu -4.30 1.76 0.00; Cu -4.21 0.22 1.97; Cu -1.23 4.09 -1.95; Cu -1.24 4.09 1.96; Cu -1.25 2.53 -3.80; Cu -1.25 2.53 3.81; Al -3.34 2.51 -2.37; Al -3.34 2.52 2.38; Al 3.74 3.18 0.00; Al 0.76 -3.60 3.48; Al 0.76 -3.61 -3.48; Al 3.77 0.21 3.46; Al 3.77 0.21 -3.46; Al -5.25 -0.69 0.00; Al 0.77 4.06 -3.50; Al 0.77 4.06 3.50; Al -2.20 -2.78 -4.17; Al -2.21 -2.79 4.18; Al -0.29 -1.28 -5.33; Al -0.29 -1.28 5.34; Cu -1.31 5.65 0.01; Cu -4.26 -1.30 -3.82; Cu -4.26 -1.30 3.83; Cu -1.25 1.05 -5.70; Cu -1.25 1.05 5.70; Al 5.67 1.70 1.58; Al 5.67 1.71 -1.57; Al 3.79 -2.79 -4.15; Al 3.78 -2.79 4.15; Al 2.70 2.55 -5.36; Al 2.70 2.54 5.37; Cu 1.74 -2.78 5.67; Cu 1.74 -2.78 -5.67; Al 2.70 -0.45 -6.00; Cu 4.74 2.55 -3.81; Cu 4.74 2.55 3.81; Al 2.70 -0.45 6.00; Al -3.29 2.54 -5.36; Al -3.30 2.54 5.37; Al -3.30 -0.45 -6.04; Al -3.30 -0.45 6.04; Al -6.36 -1.29 -2.37; Al -6.36 -1.29 2.37; Al -0.30 3.39 -6.03; Al -0.31 3.39 6.04; Al 0.79 1.04 -7.23; Al 0.79 1.04 7.23; Al -0.31 -4.28 -6.03; Al -0.31 -4.28 6.03; Cu 4.74 1.05 5.69; Cu 4.75 1.05 -5.68; Cu -4.26 -2.79 -5.70; Cu -4.26 -2.80 5.70; Cu -1.26 -0.45 -7.57; Cu -1.26 -0.45 7.58; Al 6.79 1.05 4.18; Al 6.79 1.05 -4.17; Al -2.21 -2.79 -7.23; Al -2.22 -2.79 7.24; Al 0.78 -1.94 7.89; Al 0.78 -1.94 -7.90; Al -6.30 -1.29 -5.36; Al -6.30 -1.29 5.37; Al -2.22 1.89 -7.91; Al -2.22 1.89 7.91; Cu 1.73 3.39 -7.57; Cu 1.73 3.39 7.58; Al 3.78 -2.79 7.22; Al 3.79 -2.79 -7.22; Cu 1.74 -4.28 -7.56; Cu 1.73 -4.28 7.56; Cu 4.74 -0.45 -7.57; Cu 4.73 -0.45 7.57; Al 3.78 1.89 7.90; Al 3.78 1.90 -7.90; Al 2.69 -0.45 -9.10; Al 2.69 -0.45 9.10; Al -5.22 -1.94 -7.91; Al -5.23 -1.94 7.91; Al -3.31 -0.45 -9.10; Al -3.31 -0.45 9.10; Al -0.31 3.39 -9.10; Al -0.31 3.39 9.10; Cu -1.26 -1.94 -9.46; Cu -1.27 -1.95 9.47; Al -0.30 0.39 -9.77; Al -0.30 0.39 9.78; Cu 1.73 1.90 -9.46; Cu 1.73 1.90 9.46; Al 6.78 1.06 7.23; Al 6.79 1.05 -7.23; Al -0.31 -4.29 -9.09; Al -0.31 -4.29 9.10; Cu -4.27 1.90 -9.46; Cu -4.27 1.90 9.46; Al 2.70 -3.45 -9.76; Al 2.70 -3.45 9.76; Al -3.30 -3.45 -9.77; Al -3.30 -3.46 9.77; Al 0.84 -1.95 -10.91; Al 0.83 -1.95 10.91; Al -2.17 1.90 -10.91; Al -2.17 1.90 10.91; Al 5.70 0.39 -9.76; Al 5.70 0.39 9.77; Cu 1.70 0.36 11.32; Cu 1.70 0.36 -11.32; Al 3.84 1.90 -10.91; Al 3.83 1.89 10.91; Cu -1.30 -3.48 11.32; Cu -1.30 -3.48 -11.32; Al -2.20 -1.08 -11.71; Al -2.20 -1.08 11.71; Al 0.80 2.76 -11.71; Al 0.80 2.76 11.71; Cu -7.27 -1.94 -9.46; Cu -7.27 -1.94 9.46; Cu -4.30 0.36 11.32; Cu -4.30 0.36 -11.32; Cu -1.30 4.21 11.32; Cu -1.30 4.21 -11.32; Al -5.17 -1.94 -10.91; Al -5.17 -1.95 10.91; Al 3.80 -1.08 -11.71; Al 3.80 -1.08 11.71; Al 0.80 -4.92 -11.71; Al 0.80 -4.92 11.71; Al -0.19 0.41 -13.28; Cu 1.78 -1.18 -13.28; Al -0.26 -2.56 -13.28; Cu -1.23 2.67 -13.28; Al 2.74 1.28 -13.28; Al -3.26 1.28 -13.28; Cu -4.23 -1.18 -13.28; Al 2.81 -3.43 -13.28; Al -3.19 -3.43 -13.28; Al -0.26 5.12 -13.28; Cu 4.78 2.67 -13.28; Al 5.81 0.41 -13.28"}, "run_times": ["relaxations with the learned potential PET-MAD, which propose the guest's sites, 3 runs (96 to 168 atoms): 110 to 357 s each on 16 vCPUs (AMD EPYC).", "r²SCAN relaxation, 7 runs (96 to 168 atoms): 92 to 455 s each on 8 vCPUs (AMD EPYC).", "r²SCAN single point, with a search for lower electronic states, in the DFT code (96 atoms): 450 s on 8 vCPUs (AMD EPYC).", "r²SCAN single point, with a search for lower electronic states, in the DFT code, 7 runs (96 to 168 atoms): 22 to 47 s each on one H200.", "PBEsol stresses of the perfect crystal, for its lattice, in the DFT code (6 atoms): 51 s on 16 vCPUs (AMD EPYC).", "PBEsol single point, with a search for lower electronic states, in the DFT code, 2 runs (96 atoms): 151 to 183 s each on 8 vCPUs (AMD EPYC).", "RPBE stresses of the perfect crystal, for its lattice, in the DFT code (6 atoms): 49 s on 16 vCPUs (AMD EPYC).", "RPBE single point, with a search for lower electronic states, in the DFT code, 2 runs (96 atoms): 182 to 194 s each on 8 vCPUs (AMD EPYC).", "r²SCAN relaxation, 12 runs (168 atoms): 12 to 26 s each on one H200.", "r²SCAN single point, with a search for lower electronic states, in the DFT code, 4 runs (168 atoms): 31 to 50 s each on one H100.", "PBEsol single point, with a search for lower electronic states, in the DFT code (168 atoms): 337 s on 16 vCPUs (AMD EPYC).", "PBEsol single point, with a search for lower electronic states, in the DFT code, 4 runs (168 atoms): 21 to 28 s each on one H200.", "RPBE single point, with a search for lower electronic states, in the DFT code (168 atoms): 369 s on 16 vCPUs (AMD EPYC).", "RPBE single point, with a search for lower electronic states, in the DFT code, 3 runs (168 atoms): 23 to 27 s each on one H200.", "r²SCAN relaxation (168 atoms): 13 s on one H100.", "RPBE single point, with a search for lower electronic states, in the DFT code (168 atoms): 26 s on one H100."]}